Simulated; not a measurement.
{"formula": "Li2BaSbH", "space_group": "Cmcm", "property": "spin–orbit splittings at the band edges", "method": {"name": "r²SCAN with spin–orbit coupling", "program": "dft", "known_error": "In our tests on 11 semiconductors with no atom heavier than tellurium, r²SCAN's split-off energies were typically 5% under the measured ones (in Carrier and Wei, arXiv:cond-mat/0403409), while its gaps are usually too narrow, and its spin splittings have had only one test against measurement (Sakano et al., arXiv:1205.3005)."}, "notes": ["The bands, and so the gap, were made self-consistent with spin–orbit coupling, with no atom moved.", "The crystal has an inversion, which with time reversal keeps every level twofold, so no band's spins are split.", "Coordinates of k are in the reciprocal axes of the conventional cell."], "caution": "The crystal's structure or ground state is in some doubt; see the notes after the results.", "values": {"r²SCAN_gap_without_the_coupling_eV": 1.08, "r²SCAN_gap_with_the_coupling_eV": 0.99, "valence_top_at": "zone-boundary point k = (0, 1, 0)", "conduction_bottom_at": "zone-boundary point k = (0, 1, 0)", "valence_spin_splitting_meV": 0, "valence_spin_splitting_coefficient_α_eV_Å": 0, "conduction_spin_splitting_meV": 0, "conduction_spin_splitting_coefficient_α_eV_Å": 0}, "structure": {"cell": {"a": 4.709, "b": 12.188, "c": 7.538}, "sites": [["Li", "8f", 0, 0.1553, 0.0617], ["Ba", "4c", 0, 0.4253, 0.25], ["Sb", "4c", 0, 0.7072, 0.25], ["H", "4a", 0, 0, 0]], "relaxed_in": "r²SCAN", "starting_structure": "a calculated one from the Alexandria database"}, "ground_state": {"method": "r²SCAN", "program": "dft", "energy_above_hull_meV_per_atom": 29, "magnetic_order": "none"}, "notes_on_the_results": {"notes": ["Without the coupling, neither edge is a threefold level that lies clear of the other bands, so no split-off energy is given.", "The remaining notes are on the crystal's structure and ground state.", "Without spin–orbit coupling, a narrow gap in r²SCAN of a compound of Sb, Te, Hg or Tl can be too wide as well as too narrow."]}, "run_times": {"this_property": ["r²SCAN+SOC single point with band energies (10 atoms, 48 k-points, with a search for the band edges over many further k-points): 6 s on 16 vCPUs (AMD EPYC)."]}}